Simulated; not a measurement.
{"formula": "C28H26Cl6N4Pt", "space_group": "P-1", "property": "spin–orbit splittings at the band edges", "method": {"name": "r²SCAN with spin–orbit coupling", "program": "dft", "known_error": "In our tests on 11 semiconductors with no atom heavier than tellurium, r²SCAN's split-off energies were typically 5% under the measured ones (in Carrier and Wei, arXiv:cond-mat/0403409), while its gaps are usually too narrow, and its spin splittings have had only one test against measurement (Sakano et al., arXiv:1205.3005)."}, "notes": ["The bands, and so the gap, were made self-consistent with spin–orbit coupling, with no atom moved.", "The crystal has an inversion, which with time reversal keeps every level twofold, so no band's spins are split.", "Coordinates of k are in the reciprocal axes of the conventional cell.", "The remaining notes are on the crystal's structure and ground state.", "In a crystal of molecules, the gap in r²SCAN+rVV10 was typically 35 to 45% narrower than by G₀W₀ in our tests."], "structure": {"cell": {"a": 8.898, "b": 9.166, "c": 9.976, "alpha": 78.15, "beta": 65.03, "gamma": 77.08}, "sites": [["N", "2i", 0.2754, 0.3144, 0.4373], ["N", "2i", 0.3406, 0.3578, 0.667], ["H", "2i", 0.0926, 0.6508, 0.2135], ["H", "2i", 0.1017, 0.8253, 0.3744], ["H", "2i", 0.1465, 0.3876, 0.1556], ["H", "2i", 0.1807, 0.8606, 0.5764], ["H", "2i", 0.2666, 0.0546, 0.3909], ["H", "2i", 0.1992, 0.1154, 0.2396], ["H", "2i", 0.3082, 0.7479, 0.7636], ["H", "2i", 0.3382, 0.2549, 0.6437], ["H", "2i", 0.3888, 0.1308, 0.8526], ["H", "2i", 0.4099, 0.1109, 0.211], ["H", "2i", 0.4122, 0.5183, 0.8995], ["H", "2i", 0.4179, 0.8032, 0.2038], ["H", "2i", 0.4177, 0.2362, 0.9675], ["Pt", "1a", 0, 0, 0], ["C", "2i", 0.144, 0.5573, 0.2759], ["C", "2i", 0.1556, 0.7304, 0.4338], ["C", "2i", 0.1752, 0.4123, 0.2433], ["C", "2i", 0.1806, 0.5842, 0.3924], ["C", "2i", 0.1996, 0.7503, 0.5434], ["C", "2i", 0.2418, 0.2917, 0.3266], ["C", "2i", 0.2457, 0.4564, 0.4692], ["C", "2i", 0.2794, 0.134, 0.2905], ["C", "2i", 0.2676, 0.6246, 0.6222], ["C", "2i", 0.2848, 0.4795, 0.5873], ["C", "2i", 0.3171, 0.6372, 0.7359], ["C", "2i", 0.3753, 0.5098, 0.8112], ["C", "2i", 0.385, 0.3664, 0.7772], ["C", "2i", 0.4459, 0.2242, 0.8527], ["Cl", "2i", 0.0319, 0.2356, 0.0303], ["Cl", "2i", 0.1461, 0.0581, 0.7434], ["Cl", "2i", 0.2527, 0.8895, 0.0217]], "relaxed_in": "r²SCAN+rVV10", "starting_structure": "a measured one from the Crystallography Open Database"}, "values": {"r²SCAN_gap_without_the_coupling_eV": 2.46, "r²SCAN_gap_with_the_coupling_eV": 2.4, "valence_top_at": "zone-boundary point k = (0, 0, 0.5)", "conduction_bottom_at": "zone-boundary point k = (0, 0.5, 0.5)", "valence_spin_splitting_meV": 0, "valence_spin_splitting_coefficient_α_eV_Å": 0, "conduction_spin_splitting_meV": 0, "conduction_spin_splitting_coefficient_α_eV_Å": 0}, "ground_state": {"method": "r²SCAN+rVV10", "program": "dft", "energy_above_hull_meV_per_atom": 183, "magnetic_order": "none"}, "notes_on_the_results": {"notes": ["Without the coupling, the valence edge at the zone-boundary point k = (0, 0, 0.5) has three levels within 263 meV. With it, the second pair of levels there lies 194 meV lower than the first, and the third 447 meV lower. The closest fit to one threefold level has a split-off energy of 301 meV. That doesn't count as a value, since without the coupling another level lies only 62 meV beyond them, and may be among those pairs.", "Without the coupling, the conduction edge isn't a threefold level that lies clear of the other bands, so it gets no split-off energy."]}, "run_times": {"this_property": ["r²SCAN single point, 2 runs (65 atoms): 13 s (18 k-points) and 40 s (64 k-points) on 16 vCPUs (Intel Xeon).", "r²SCAN single point with band energies, 2 runs (65 atoms, 18 k-points): 39 s (bands at 60 k-points) and 44 s (bands at 68 k-points) on 16 vCPUs (Intel Xeon).", "r²SCAN+SOC single point with band energies (65 atoms, 18 k-points, with a search for the band edges over many further k-points): 46 s on 16 vCPUs (Intel Xeon).", "Together these used 49 vCPU-minutes."]}}